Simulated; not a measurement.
{"formula": "Na4Np3PuTe8", "space_group": "R-3m", "property": "a calculation that gave no result", "of": {"calculation": "an absorption spectrum", "settings": {"gap": "HSE06", "wavelength": 589, "thickness": 500}}, "method": {"name": "an absorption spectrum, for the crystal as relaxed in r²SCAN+rVV10", "program": "dft"}, "notes": ["The remaining notes are on the crystal's structure and ground state.", "A partly filled 5f shell has several states in r²SCAN, and a calculation can end in one that is up to 0.1 eV per atom above the lowest, with another gap and another ranking of the magnetic orders.", "The ground state's moments on neptunium and plutonium are the spins alone, without the orbital moments that spin–orbit coupling brings. The real moments on neptunium and plutonium, and their order, may be quite different, or they may vanish.", "r²SCAN+rVV10 can choose the wrong magnetic order, or give one to a crystal that really has none."], "caution": "The crystal's structure or ground state is in some doubt; see the notes after the results.", "structure": {"cell": {"a": 9.021, "c": 22.207}, "sites": [["Na", "3a", 0, 0, 0], ["Na", "9e", 0.5, 0, 0], ["Np", "9d", 0.5, 0, 0.5], ["Pu", "3b", 0, 0, 0.5], ["Te", "6c", 0, 0, 0.2472], ["Te", "18h", 0.1669, 0.8331, 0.0863]], "relaxed_in": "r²SCAN+rVV10", "starting_structure": "a calculated one from the Alexandria database"}, "ground_state": {"method": "r²SCAN+rVV10", "program": "dft", "energy_above_hull_meV_per_atom": 0, "magnetic_order": "ferromagnetic", "kind_of_order_is_decided_in_this_method": false}, "notes_on_the_results": {"notes": ["The electrons settled in another state when the spectrum was calculated.", "The remaining notes are on the crystal's structure and ground state.", "In r²SCAN+rVV10, a gap as narrow as this crystal's is often half the real one, or less."]}, "run_times": {"this_calculation": ["r²SCAN+rVV10 single point with independent-particle optics, with its SCF unconverged (16 atoms, 4×4×4 k-mesh, 138 empty bands, spin-polarised): 7.8 min on 16 vCPUs (Intel Xeon).", "r²SCAN+rVV10 single point with independent-particle optics (16 atoms, 4×4×4 k-mesh, 1 k-point for the optics, 75 empty bands, spin-polarised): 16 min on 16 vCPUs (AMD EPYC).", "Together these used 6.2 vCPU-hours."]}}